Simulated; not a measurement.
{"formula": "Sr7La", "space_group": "Fm-3m", "property": "magnetic ground state among collinear orders", "method": {"name": "r²SCAN", "program": "dft", "known_error": "On metals with no moment on V to Ni or in an f shell in our tests, it told rightly whether a magnet has a net moment or is an antiferromagnet in 4 of 7, gave moments to 7 of 18 that have no magnetic order, and made weak magnets' moments several times too large. Its competing phases and elements may have used any of our builds. Put on one zero, their energies agreed within 0.13 meV per atom in nine of ten, but about one magnetic run in fifty ended in another state."}, "notes": ["The moments are spins alone, and a site's is that within a sphere whose radius is about 0.4 of its atom's shortest bond.", "A label such as Sr1 counts that element's sites, in the structure's order.", "r²SCAN can give a metal moments that are too large, or that the real one lacks, and can choose the wrong order."], "caution": "Some of these results are doubtful; see the notes after them.", "structure": {"cell": {"a": 12.045}, "sites": [["Sr", "4a", 0, 0, 0], ["Sr", "24d", 0, 0.25, 0.25], ["La", "4b", 0.5, 0.5, 0.5]], "relaxed_in": "r²SCAN", "starting_structure": "a calculated one from the Alexandria database"}, "values": {"magnetic_order": "ferromagnetic", "kind_of_order_is_decided_in_this_method": true, "net_moment_μB_per_formula_unit": 2.28, "magnetisation_T": 0.061, "site_moments_μB": {"Sr1": -0.14, "Sr2": 0.06, "La": 1.16}, "spin_polarisation_at_fermi_level_percent": -41, "list_of_orders": [{"order": "spins opposed in half of the La–La pairs at 8.51 Å (0.8 μB on La)", "energy_meV_per_magnetic_atom": -21}, {"order": "parallel spins", "energy_meV_per_magnetic_atom": 0}, {"order": "spins opposed in 2/3 of the La–La pairs at 8.51 Å (0.9 μB on La)", "energy_meV_per_magnetic_atom": 91}, {"order": "no moments", "energy_meV_per_magnetic_atom": 237}]}, "ground_state": {"method": "r²SCAN", "program": "dft", "energy_above_hull_meV_per_atom": 63}, "notes_on_the_results": {"notes": ["By their coarse meshes of k-points, the list's energies can be several meV off.", "The polarisation is averaged over about 0.1 eV, and is negative since it favours the minority spin.", "This is the lowest state found from four collinear starts. The list's distances and energies, per La, are from rougher runs with fewer k-points, on the structure relaxed from parallel spins. With the two compared states relaxed and with the full k-points, the best other state lies 68 meV per La higher.", "The list's differences are far larger than the final runs', so its states probably have other fillings of the orbitals, and those differences aren't couplings of the spins."]}}